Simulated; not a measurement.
{"formula": "Cu6TeSe2", "space_group": "C2/c", "property": "orbital make-up of the electronic states", "method": {"name": "r²SCAN, with Löwdin's projections of the states", "program": "our DFT code", "known_error": "In our tests on 61 crystals, our DFT code and VASP agreed within 0.05 eV on a centre and 1 point on a share nine times in ten, but another choice of orbitals often changes a share by 10 to 60% of itself, and typically moves a centre by 0.1 eV, or by 0.3 for an early metal's d and 0.7 for a metal's p."}, "notes": ["Our DFT code projects the states on free atoms' orbitals, made orthogonal by Löwdin's method, and our own script averages over energy, so counts and shares are approximate.", "A shell's centre is the mean energy of the middle 80% of its filled states, over all its element's atoms, and its marks are the means around their 10% and 90% points. Its count includes its share of the bonds, so a formally empty shell has one too.", "Energies are from the valence-band top, and states are counted down to −12 eV, or −17 for Te 5s, Te 5p and Se 4p. A shell may have gaps between its marks, so its centre is a mean and needn't be a level. Weight in a distant band can pull a mark far out, and the centre too.", "The shares of the highest filled and the lowest empty state are means over any states that are degenerate with them. Those within 0.3 eV can differ, since a flatter band nearby can outweigh that state.", "These states are calculated without spin–orbit coupling, which would split Se 4p and Te 5p.", "The remaining notes are on the crystal's structure and ground state.", "r²SCAN puts Cu's and Ag's filled d levels too high, so such a compound's gap is typically 0.6 to 1.1 eV too narrow, and can close."], "caution": "Some of these results are doubtful; see the notes after them.", "values": {"filled_shells": {"Cu 3d": {"electrons_per_atom": 9.8, "centre_eV": -2.88, "lower_mark_eV": -4.3, "upper_mark_eV": -1.8}, "Te 5s": {"electrons_per_atom": 1.8, "centre_eV": -11.88, "lower_mark_eV": -12.5, "upper_mark_eV": -6.1}, "Te 5p": {"electrons_per_atom": 4.6, "centre_eV": -3.58, "lower_mark_eV": -6.2, "upper_mark_eV": -0.9}, "Se 4p": {"electrons_per_atom": 4.8, "centre_eV": -4.32, "lower_mark_eV": -6.6, "upper_mark_eV": -1.1}}, "shares_within_0.3_eV_of_the_valence_band_top_percent": {"Cu 3d": 36, "Te 5p": 28, "Se 4p": 28, "the rest": 8}, "shares_within_0.3_eV_of_the_conduction_band_bottom_percent": {"Cu 3d": 16, "Te 5p": 14, "Se 4p": 13, "the rest": 57}, "shares_of_the_highest_filled_state_percent": {"Cu 3d": 35, "Se 4p": 33, "Te 5p": 28, "the rest": 4}, "shares_of_the_lowest_empty_state_percent": {"Cu 3d": 17, "Se 4p": 13, "Te 5p": 11, "the rest": 58}}, "structure": {"cell": {"a": 12.254, "b": 7.42, "c": 8.099, "beta": 121.17}, "sites": [["Cu", "8f", 0.0745, 0.0061, 0.4414], ["Cu", "8f", 0.1016, 0.2266, 0.7256], ["Cu", "8f", 0.1297, 0.3256, 0.064], ["Te", "4e", 0, 0.488, 0.25], ["Se", "8f", 0.1916, 0.0655, 0.2819]], "relaxed_in": "r²SCAN", "starting_structure": "a calculated one from the Alexandria database"}, "ground_state": {"method": "r²SCAN", "program": "our DFT code", "energy_above_hull_meV_per_atom": 87, "magnetic_order": "none"}, "notes_on_the_results": {"notes": ["The rest of the states lies in shells that aren't named, such as most elements' outer s, or in no orbital, as between the atoms. At the conduction-band bottom it is so large that the named shells are a poor description. Most metals' empty p shells aren't projected on, so their neighbours' counts and shares take in part of that weight."]}, "run_times": {"this_property": ["Our DFT code, r²SCAN single point with density of states (18 atoms, 6×6×6 k-mesh, 10×10×10 k-mesh for the density of states): 1.8 min on 16 vCPUs (AMD EPYC)."]}}